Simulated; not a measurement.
{"formula": "RbBS2", "space_group": "R-3c", "property": "dielectric response", "method": {"name": "r²SCAN perturbation theory for the field, and r²SCAN+rVV10 finite displacements for the vibrations, at 0 K", "program": "dft", "known_error": "In our tests against measurements, in r²SCAN, electronic permittivities of main-group and closed-shell compounds were typically 4% too high (65 crystals), and static ones under 20 were 4% off (85, mostly measured at room temperature)."}, "notes": ["The indices and the reflectance, at normal incidence, hold well below the gap and above the vibrations, and the polarisability is by Clausius and Mossotti's relation. A single permittivity is a mean over directions, and the single index and the reflectance follow from the mean electronic permittivity. The principal indices are listed lowest first, and the birefringence is their spread.", "Tensors have x along a and y in the plane of a and b, and a Born tensor is that of the atom at its site's listed position, with a row for each direction of the field. An element's sites are numbered in the structure's order.", "The listed frequencies are harmonic, at Γ and transverse, with each degenerate set given once. Stability away from Γ wasn't calculated.", "The remaining notes are on the crystal's structure and ground state.", "The gap in r²SCAN+rVV10 is typically 20 to 30% too narrow, by our tests."], "caution": "Some of these results are doubtful; see the notes after them.", "structure": {"cell": {"a": 15.908, "c": 8.702}, "sites": [["Rb", "18e", 0.4472, 0, 0.25], ["B", "18e", 0.1132, 0, 0.25], ["S", "18e", 0.2246, 0, 0.25], ["S", "18e", 0.8828, 0, 0.25]], "relaxed_in": "r²SCAN+rVV10", "starting_structure": "a measured one from the Crystallography Open Database"}, "values": {"static_permittivity": 5.74, "electronic_permittivity": 3.32, "ionic_permittivity": 2.42, "refractive_index": 1.82, "principal_refractive_indices": [1.595, 1.927, 1.927], "birefringence": 0.332, "reflectance_below_the_gap": 0.085, "electronic_polarisability_Å3_per_formula_unit": 11.0, "static_permittivity_tensor": [[6.26, 0, 0], [0, 6.26, 0], [0, 0, 4.7]], "electronic_permittivity_tensor": [[3.71, 0, 0], [0, 3.71, 0], [0, 0, 2.54]], "born_charges_e": [{"site": "Rb", "mean": 1.24, "tensor": [[1.12, 0, 0], [0, 1.47, 0.04], [0, -0.02, 1.14]]}, {"site": "B", "mean": 1.43, "tensor": [[2.61, 0, 0], [0, 1.66, -0.02], [0, -0.01, 0.03]]}, {"site": "S1", "mean": -1.61, "tensor": [[-2.82, 0, 0], [0, -1.1, -0.04], [0, 0, -0.9]]}, {"site": "S2", "mean": -1.07, "tensor": [[-0.95, 0, 0], [0, -1.99, -0.05], [0, -0.04, -0.27]]}], "infrared_active_frequencies_cm-1": [31, 56, 60, 71, 100, 107, 116, 125, 132, 196, 245, 280, 391, 430, 479, 784, 880, 901], "permittivity_that_each_adds": [0.34, 0.22, 0.01, 0.34, 0.08, 0.02, 0.71, 0.1, 0.28, 0.05, 0.01, 0.0, 0.0, 0.0, 0.0, 0.0, 0.22, 0.03], "other_optical_frequencies_cm-1": [21, 43, 52, 55, 64, 70, 71, 84, 100, 116, 116, 125, 126, 199, 245, 279, 313, 313, 396, 428, 431, 431, 479, 785, 885, 894, 941, 947], "highest_polar_longitudinal_frequency_cm-1": 927}, "ground_state": {"method": "r²SCAN+rVV10", "program": "dft", "energy_above_hull_meV_per_atom": 0, "magnetic_order": "none"}, "notes_on_the_results": {"notes": ["Of the 2.42 that the ions add to the mean permittivity, 0.71 comes from the vibration at 116 cm⁻¹ (kinetic energy 49% S and 45% Rb), 0.34 from that at 71 cm⁻¹ (84% Rb and 14% S) and 0.34 from that at 31 cm⁻¹ (56% Rb and 40% S). The polar vibrations' mean frequency, weighted by what each adds and taken over inverse squares, is 65 cm⁻¹.", "The lowest optical vibration's kinetic energy is 55% S, 35% Rb and 11% B, and the highest one's 86% B and 14% S.", "The lowest vibration at Γ, at 21 cm⁻¹, is too near zero to tell whether the crystal would distort.", "The structure's symmetry forbids piezoelectricity."]}, "run_times": {"this_property": ["r²SCAN+rVV10 finite-difference Γ-point phonons with their ground state (24 atoms, 3×3×3 k-mesh): 88 s on 16 vCPUs (AMD EPYC).", "r²SCAN DFPT permittivity and Born charges with their ground state (24 atoms, 3×3×3 k-mesh, further k-points of its own for the field's response): 43 s on 16 vCPUs (Intel Xeon).", "Together these used 35 vCPU-minutes."]}}